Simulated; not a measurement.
{"property": "capture of carriers at a defect's level", "host": "α-Al₂O₃", "formula": "Al2O3", "space_group": "R-3c", "defect": "Y on a site of Al next to an interstitial O", "symbol": "Y_Al–O_i", "level": "(+1/0)", "series": ["Capture at the levels of Y_Al–O_i in α-Al₂O₃", "Capture at the (+1/0) level of Y_Al in α-Al₂O₃, alone and with a neighbouring defect", "Capture at the (+1/0) level of O_i in α-Al₂O₃, alone and with a neighbouring defect"], "method": "Every value is calculated by DFT, and not measured, in our plane-wave PAW DFT code. Each is under its method's name: the screened hybrid HSE06; DD-r²SCAN, which is r²SCAN with a share of 1/ε∞ = 0.322 of unscreened exact exchange; the middle-range hybrid HISS; or plain r²SCAN, whose gap is too narrow. The cell has 190 sites, on r²SCAN's lattice, with one mean-value k-point and smooth cutoffs centred on 510 eV (HSE06 and HISS) and 540 eV (DD-r²SCAN and r²SCAN). Each charge's start came from a search of many sites, shapes and spins in r²SCAN and HSE06, on an earlier build. HSE06 relaxed those starts. To find two states that a downhill path joins, one charge's structure is then given the other charge and relaxed. Each method relaxed both states at those spins, and followed each along the line through the minima, with closed shells kept unpolarised. Lower electronic states were searched for at both minima's structures, and not at the other points. The points take a looser SCF tolerance than the default, which moved a test's energy by under 0.2 meV. Where the carrier leaves its orbital on the defect, the difference of the two curves is extended as a straight line. Levels have Kumagai and Oba's correction (Phys. Rev. B 89, 195205), and count from that method's own band edges. The ions beyond the cell are added, as a second vibration that a point charge displaces, to the relaxation energies, Huang–Rhys factors, light, barriers and cross-sections. Cross-sections follow Alkauskas, Yan and Van de Walle (Phys. Rev. B 90, 075202), on each method's anharmonic curves. All take HSE06's electron–phonon coupling with the bands within 26 meV of the edge, uncorrected for the cell's charge, and a point charge's Sommerfeld factor at HSE06's harmonic mean mass. That analysis is by our own code. There is no spin–orbit coupling, dispersion term, vibrational entropy or narrowing of the gap by vibrations.", "lab_check": {"result": "This kind missed most of the marks that were set before it was compared with measurements. Only its levels passed. The figures are HSE06's, mostly for Si, Ge and GaN, and no gate oxide or silicon nitride was checked.", "levels": "Passed in HSE06 and DD-r²SCAN, and missed in the other two. 55 of 57 were found, and missed by 0.13 eV on average (10% of the gap), and by up to 0.67. DD-r²SCAN's missed by 0.13, HISS's by 0.18 and r²SCAN's by 0.28. Differences within a host missed by 0.14 eV, which is 90% of their mean size, though those over 0.2 eV had the right sign in 93% of pairs. The only three in oxides (Ga₂O₃ and ZnO) were all about 0.4 eV too shallow (34 to 71% of their depth). HSE06's gaps of GaN and AlN are 8% too narrow, and the other hybrids' 5 to 16% too wide. Oxides' gaps may be further off.", "relaxation_energies": "Missed. 20 were too large by 0.17 eV on average (53% of the measured mean), as an offset and not a factor, and the other hybrids' were larger still. In GaN about 0.07 eV of that comes from how the measured ones are defined. Changes within a host were good to 28%, and those over 0.1 eV had the right sign in 96% of pairs. Ten phonon energies were 37% too low, largely as they leave out the ions beyond the cell.", "light": "Missed. All 16 energies were too low, by 0.45 eV on average (17%; DD-r²SCAN's missed by 12% and HISS's by 11%) and by up to 1.3 in ZnO, though changes over 0.2 eV within a host all had the right sign. Ten widths in GaN were within 11% on average, but their order was unreliable.", "cross_sections": "Missed badly. 30 of 44 got a value. The 16 that release under three times their relaxation energy were off by a median factor of 10, and by up to 10⁵. The other 14 were off by a median factor of about 6,000, and by up to 10¹⁰ or more, nearly all too low, as were all 7 at attractive centres.", "barriers": "Missed. The cross-sections' own had a value for only 11, which missed by 0.02 eV on average, or as much as their size. Of the 16 classical barriers on the curves, 8 were under 0.1 eV, and the rest were 0.12 to 2.3 eV. So a high barrier or a small cross-section here doesn't show that the real capture is slow."}, "known_error": "A random sample, of 69 levels of 25 defects, was repeated in HSE06 in a cell about twice as large, at one k-point. In gaps over 2 eV the levels moved by 0.3% of the gap on average, the relaxation energies by 1.5% of their mean and the barriers by 5% of theirs. In narrower gaps those were 1.3%, 7% and 27%, the last mostly in a few cases. Cross-sections typically moved under twofold, but at worst by over 10⁵ (in Ge). By the later, fuller set of those repeats, about one in nine distances between the minima, and one in seven Huang–Rhys factors, moved by 10% or more. Searching 26 crossings in all coordinates changed their barriers by about 20% of their mean, and lowered 5 by over 0.1 eV. In a small cell, VASP's HSE06 repeated 172 sums of the two relaxation energies to 0.3% of their mean in the wider gaps, and to 0.5% in the narrower. In one more it ended in another electronic state, and was 55% higher. A barrier that rests on an extended curve is rough. Searching 61 defects again, with three times the random moves, found a lower state at 7 of their 183 stable charges (4%).", "definitions": "Q is the mass-weighted distance along the straight line from the higher charge's minimum (x = 0) to the lower's (x = 1). A charge's relaxation energy is its energy at the other's structure above its own minimum. Its phonon energy is from the cell's curvature along Q about that minimum, and its Huang–Rhys factor counts the phonons in its relaxation. A barrier on the curves is the least classical energy at which the two states meet, with the carrier at its band's edge. Tunnelling or a crossing off the line can make a real activation energy far lower, and a repulsive centre's field adds to it. Marcus's is (released − λ)²/4λ, for the mean relaxation energy λ, where the two are within twofold. A capture is inverted if it releases more than the final charge's relaxation energy. Light's energies are vertical ones, between the level and that band's edge. They're given where they lie in the gap and both charges keep the carrier on the defect, and don't show that it glows. A width is at half height, for a Gaussian. It takes one vibration along the line for all those in the cell, and so is narrower than they would give wherever soft and stiff ones both take part. A cross-section is for direct capture by many phonons alone, into one final structure, and is the coefficient over √(3kT/m), with the density-of-states mass. It leaves out capture through excited or hydrogen-like states, other vibrations, Auger capture and light, so a real one can be far larger. The carrier is taken to be in its band, though many oxides trap holes by themselves. A host's atom between the sites, with an empty site beside it, has sometimes just swung aside by about 1 Å, with its bonds whole. A small v is a vacancy.", "notes_with_values_in_HSE06_unless_they_name_another_method": ["Some of these results are doubtful; see the notes after them."], "band_gap_eV": {"HSE06": 8.11, "DD-r²SCAN": 10.15, "HISS": 9.45, "r²SCAN": 7.15}, "level_above_valence_band_eV": {"HSE06": 1.22, "DD-r²SCAN": 2.15, "HISS": 1.65, "r²SCAN": 0.61}, "distance_between_the_minima_u½Å": {"HSE06": 2.12, "DD-r²SCAN": 2.17, "HISS": 2.17, "r²SCAN": 1.87}, "longest_move_of_an_atom_Å": {"HSE06": 0.16, "DD-r²SCAN": 0.16, "HISS": 0.17, "r²SCAN": 0.14}, "part_of_each_relaxation_energy_from_ions_beyond_the_cell_eV": 0.39, "states": [{"charge": 1, "net_spin_μB": 1, "structure_in_HSE06": "One Y lies 0.40 Å from a 6-fold site of Al, with 10 O at 2.02 to 3.05 Å. One O lies 0.86 Å from a 4-fold site of O, with 1 O at 1.31 Å, 1 Al at 1.79 Å and 1 Y at 2.45 Å. Those two atoms are 2.45 Å apart. Of the host's other atoms, these have drawn apart: Al–O from 1.86 to 2.52 Å.", "relaxation_is_a_rough_one_from_an_extended_curve_in": "r²SCAN", "relaxation_energy_eV": {"HSE06": 1.28, "DD-r²SCAN": 1.51, "HISS": 1.52, "r²SCAN": 0.95}, "phonon_energy_meV": {"HSE06": 43, "DD-r²SCAN": 46, "HISS": 47, "r²SCAN": 39}, "Huang_Rhys_factor": {"HSE06": 24.0, "DD-r²SCAN": 28.0, "HISS": 28.0, "r²SCAN": 18.0}}, {"charge": 0, "net_spin_μB": 0, "structure_in_HSE06": "One Y lies on a 6-fold site of Al, with 7 O at 2.07 to 2.31 Å. One O lies 0.84 Å from a 4-fold site of O, with 1 O at 1.41 Å, 1 Al at 1.74 Å and 1 Y at 2.22 Å. Those two atoms are 2.22 Å apart. Of the host's other atoms, these have drawn apart: Al–O from 1.86 to 2.50 Å.", "relaxation_energy_eV": {"HSE06": 1.62, "DD-r²SCAN": 1.79, "HISS": 1.8, "r²SCAN": 1.33}, "phonon_energy_meV": {"HSE06": 49, "DD-r²SCAN": 51, "HISS": 51, "r²SCAN": 48}, "Huang_Rhys_factor": {"HSE06": 29.0, "DD-r²SCAN": 31.0, "HISS": 31.0, "r²SCAN": 23.0}}], "electron_capture": {"reaction": "Y_Al–O_i(+1) + e⁻ → Y_Al–O_i(0)", "centre": "attractive", "energy_released_eV": {"HSE06": 6.89, "DD-r²SCAN": 7.99, "HISS": 7.79, "r²SCAN": 6.54}, "barrier_on_the_curves_eV": {"HSE06": "over 2.5", "DD-r²SCAN": "over 2.5", "HISS": "over 2.5", "r²SCAN": "over 2.5"}, "Marcus's_barrier_eV": {"HSE06": "over 2.5", "DD-r²SCAN": "over 2.5", "HISS": "over 2.5", "r²SCAN": "over 2.5"}, "emitted_light_eV": {"HSE06": 5.27, "DD-r²SCAN": 6.21, "HISS": 5.99, "r²SCAN": 5.21}, "its_width_at_0_K_eV": {"HSE06": 0.76, "DD-r²SCAN": 0.8, "HISS": 0.8, "r²SCAN": 0.72}, "absorbed_light_that_frees_the_carrier_eV": {"DD-r²SCAN": 9.5, "HISS": 9.32}, "doubts_on_the_cross_section": "In HSE06 the capture releases over three times its relaxation energy, where one vibration gives far too little, and other routes usually take over. An attractive centre often captures much faster through its hydrogen-like states.", "direct_multiphonon_cross_section_at_300_K_cm²": {"HSE06": "under 1e-24", "DD-r²SCAN": "under 1e-24", "HISS": "under 1e-24", "r²SCAN": "under 1e-24"}, "in_HSE06": {"coupling_eV_per_u½Å": 0.016, "coupling_taken_at": "Y_Al–O_i(0)", "Sommerfeld_factor_at_300_K": 10.0}}, "hole_capture": {"reaction": "Y_Al–O_i(0) + h⁺ → Y_Al–O_i(+1)", "centre": "neutral", "energy_released_eV": {"HSE06": 1.22, "DD-r²SCAN": 2.15, "HISS": 1.65, "r²SCAN": 0.61}, "barrier_rests_on_an_extended_curve_in": "DD-r²SCAN, HISS and r²SCAN", "barrier_on_the_curves_eV": {"HSE06": 0.0, "DD-r²SCAN": 0.09, "HISS": 0.0, "r²SCAN": 0.04}, "Marcus's_barrier_eV": {"HSE06": 0.01, "DD-r²SCAN": 0.04, "HISS": 0.0, "r²SCAN": 0.06}, "emitted_light_eV": {"DD-r²SCAN": 0.65, "HISS": 0.13}, "absorbed_light_that_frees_the_carrier_eV": {"HSE06": 2.84, "DD-r²SCAN": 3.94, "HISS": 3.45, "r²SCAN": 1.94}, "direct_multiphonon_cross_section_at_300_K_cm²": {"HSE06": 1.1e-14, "DD-r²SCAN": 1.8e-15, "HISS": 1e-14, "r²SCAN": 3.6e-15}, "its_range_among_the_hybrids_in_decades": 0.8, "in_HSE06": {"coupling_eV_per_u½Å": 0.03, "coupling_taken_at": "Y_Al–O_i(+1)", "Sommerfeld_factor_at_300_K": 1.0, "coefficient_at_300_K_cm³_per_s": 9.1e-08, "cross_section_cm²": {"150 K": 1.7e-14, "450 K": 8.5e-15}, "its_activation_energy_near_300_K_eV": -0.02}}, "agreement_between_methods": {"the_level_lies": {"in the gap's lower half": "HSE06, DD-r²SCAN, HISS and r²SCAN"}, "the_lower_barrier_on_the_curves_is": {"the hole's": "HSE06, DD-r²SCAN, HISS and r²SCAN"}, "the_electron's_capture_is": {"inverted": "HSE06, DD-r²SCAN, HISS and r²SCAN"}, "the_hole's_capture_is": {"not inverted": "HSE06 and r²SCAN", "inverted": "DD-r²SCAN and HISS"}, "range_of_λ_among_the_hybrids_as_percent_of_its_mean": 13}, "atoms_in_HSE06": {"orbital_that_takes_the_carrier": "By Löwdin's projections at x = 0.5 and one k-point, which can make like atoms differ, it has 45% on O1 (mostly p), 22% on O2 (mostly p), 10% on O8 (mostly p) and 6% on O6 (mostly p), and 1% on the half of the atoms that is furthest from the defect.", "bonds_and_near_distances_that_change_most_Å_from_+1_to_0": ["O1–Y1 2.454 → 2.221", "O12–Y1 3.034 → 3.222", "O11–Y1 2.966 → 3.153", "O2–Y1 2.439 → 2.313", "O13–Y1 3.053 → 3.166", "Al2–O2 2.087 → 1.984"], "columns": "atom | place at x = 0, in Å from the defect's middle | move to x = 1, in Å | moments at x = 0 and 1, in μB | Bader charges likewise", "nearest_atoms": ["O1 | -0.79 -0.65 0.69 | 0.03 0.15 -0.01 | 0.47 0.00 | -0.45 -0.81", "Y1 | 0.79 0.65 -0.69 | -0.04 -0.05 0.15 | 0.00 0.00 | 2.21 2.22", "O2 | 0.41 -0.91 1.16 | 0.07 0.02 0.06 | 0.28 0.00 | -0.64 -0.91", "Al1 | -1.94 -0.71 2.05 | 0.05 -0.03 -0.09 | 0.01 0.00 | 2.58 2.59", "O3 | 1.82 2.32 -1.17 | -0.02 -0.05 -0.01 | 0.00 0.00 | -1.64 -1.65", "O4 | 1.62 -1.18 -1.21 | 0.00 0.01 0.00 | 0.00 0.00 | -1.65 -1.66", "O5 | -1.23 0.76 -1.19 | 0.01 0.04 -0.06 | 0.02 0.00 | -1.63 -1.66", "O6 | 2.25 0.67 1.10 | 0.07 0.05 0.03 | 0.04 0.00 | -1.64 -1.67", "O7 | -0.05 1.85 1.10 | 0.00 0.06 0.02 | 0.01 0.00 | -1.67 -1.67", "O8 | -2.45 -2.23 1.07 | -0.03 -0.04 0.00 | 0.09 0.00 | -1.65 -1.72", "O9 | -2.70 0.68 1.08 | -0.02 0.01 -0.02 | 0.01 0.00 | -1.71 -1.72", "O10 | -0.68 -2.17 -1.18 | -0.01 0.01 0.00 | 0.01 0.00 | -1.70 -1.72", "Al2 | 0.79 0.70 2.43 | -0.01 -0.03 -0.02 | 0.01 0.00 | 2.58 2.59", "O11 | 2.34 0.53 -3.21 | 0.02 -0.01 -0.04 | 0.00 0.00 | -1.72 -1.72", "O12 | 0.01 2.10 -3.23 | -0.01 0.02 -0.04 | 0.00 0.00 | -1.72 -1.73", "O13 | -0.17 -0.72 -3.24 | 0.00 -0.01 -0.02 | 0.00 0.00 | -1.72 -1.73"]}, "curves_in_HSE06": {"columns": "x | Q in u½Å | the cell's energy in eV above its own minimum, of Y_Al–O_i(+1) | of Y_Al–O_i(0). Brackets mark a point that the curve leaves out, as one charge's electrons are changing their state there or before it, and a dash one that wasn't obtained.", "points": ["-1.57 | -3.33 | 2.601 | 7.618", "-1.16 | -2.46 | 1.403 | 5.466", "-0.77 | -1.63 | 0.605 | 3.716", "-0.38 | -0.81 | 0.147 | 2.306", "0.00 | 0.00 | 0.000 | 1.228", "0.25 | 0.53 | 0.061 | 0.699", "0.50 | 1.06 | 0.238 | 0.314", "0.75 | 1.59 | 0.519 | 0.080", "1.00 | 2.12 | 0.880 | 0.000", "1.33 | 2.82 | (1.392) | 0.146", "1.67 | 3.54 | – | 0.610", "2.01 | 4.25 | – | 1.412", "2.35 | 4.98 | – | 2.614"]}, "host_crystal": {"primitive_cell_Å": ["-4.7596 0.0000 0.0000", "2.3798 -4.1219 0.0000", "-2.3798 1.3740 4.3321"], "supercell_matrix": [[-2, -3, -1], [0, 2, -1], [3, 0, -1]], "nearest_image_Å": 12.7, "means_over_directions_in_r²SCAN": {"optical_permittivity": 3.1, "static_permittivity": 10.1, "mean_longitudinal_optical_phonon_meV": 108}, "masses_of_one_band_and_valley_in_HSE06": {"electron": {"density_of_states": 0.38, "harmonic_mean": 0.38}, "hole": {"density_of_states": 2.1, "harmonic_mean": 0.9}}}, "notes_on_the_results": {"notes_with_values_in_HSE06_unless_they_name_another_method": ["This Y_Al–O_i(0) lies 0.03 eV above the lowest that was found at that charge. The level between the two charges' lowest states is at 1.19 eV from the valence band's edge.", "When the lowest Y_Al–O_i(0) was given a hole, it relaxed to a state 0.22 eV above the lowest Y_Al–O_i(+1)."]}, "run_times": ["HSE06 relaxation and search for lower electronic states in our DFT code, 4 runs (191 atoms): 18 to 32 s each on one H100.", "HSE06 in our DFT code: both charges' relaxations, the points of both curves, and the searches for lower electronic states (191 atoms): 145 s on one H100.", "HSE06 relaxation of the perfect supercell, and band edges in the primitive cell, in our DFT code (190 atoms): 22 s on one H200.", "HSE06 electron–phonon couplings with the band edges in our DFT code (191 atoms): 112 s on one H100.", "DD-r²SCAN in our DFT code: both charges' relaxations, the points of both curves, and the searches for lower electronic states (191 atoms): 208 s on one H100.", "DD-r²SCAN relaxation of the perfect supercell, and band edges in the primitive cell, in our DFT code (190 atoms): 14 s on one H200.", "HISS in our DFT code: both charges' relaxations, the points of both curves, and the searches for lower electronic states (191 atoms): 188 s on one H100.", "HISS relaxation of the perfect supercell, and band edges in the primitive cell, in our DFT code (190 atoms): 28 s on one H200.", "r²SCAN in our DFT code: both charges' relaxations, the points of both curves, and the searches for lower electronic states (191 atoms): 547 s on 32 vCPUs (Intel Xeon 6975P-C).", "r²SCAN relaxation of the perfect supercell, and band edges in the primitive cell, in our DFT code (190 atoms): 12 s on 32 vCPUs (AMD EPYC)."]}